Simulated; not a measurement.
{"formula": "LaPtSi", "space_group": "P2_13", "property": "electric field gradients and quadrupole couplings", "method": {"name": "r²SCAN", "program": "dft", "known_error": "These runs use's own PAW data, which differ from the ground state's."}, "notes": ["The gradients are for atoms at rest. Vzz is the tensor's principal value of largest size. A coupling is the size of eQVzz/h, for the isotope's tabulated quadrupole moment Q (Stone, IAEA, INDC(NDS)-0833, 2021).", "Spin–orbit coupling is left out, which can move the gradients at and beside Pt. In our tests it moved some heavy elements' by next to nothing, and Bi's in Bi₂Se₃ by over half.", "We haven't compared a gradient at Pt with measurement, so the known error doesn't cover it."], "caution": "Some of these results are doubtful; see the notes after them.", "values": {"sites": {"La": {"Vzz_1e21_V_per_m2": 1.48, "asymmetry": 0.0, "isotope": "139La", "quadrupole_coupling_size_MHz": 7.36, "highest_NQR_line_MHz": 1.58}, "Pt": {"Vzz_1e21_V_per_m2": 27.2, "asymmetry": 0.0, "Vzz_axis": "along ⟨111⟩"}, "Si": {"Vzz_1e21_V_per_m2": 1.05, "asymmetry": 0.0}}}, "structure": {"cell": {"a": 6.456}, "sites": [["La", "4a", 0.1073, 0.1073, 0.1073], ["Pt", "4a", 0.4166, 0.4166, 0.4166], ["Si", "4a", 0.8265, 0.8265, 0.8265]], "relaxed_in": "r²SCAN", "starting_structure": "a calculated one from the Alexandria database"}, "ground_state": {"method": "r²SCAN", "program": "dft", "energy_above_hull_meV_per_atom": 0, "magnetic_order": "none"}, "notes_on_the_results": {"notes": ["Among the atoms of Pt, Vzz lies along 4 different directions.", "By Löwdin's projections in the DFT code, Pt's d orbitals hold 8.98 electrons, and dxy + dx²−y² − (dxz + dyz)/2 − dz² is −0.18, with z along the axis of Vzz. These counts move charge from anions to cations, so they compare only between sites with like neighbours, and to about 0.03 electron. A positive imbalance makes Vzz more positive, but uneven p orbitals, which aren't counted, often outweigh it.", "The gradient at Pt is what is left of large parts that cancel.", "At La and Si, a coarser mesh of k-points may change the gradient by up to a quarter, or by 0.04 × 10²¹ V/m² where it is small."]}, "run_times": {"this_property": ["r²SCAN single point with electric field gradients (12 atoms, 686 k-points): 2.9 min on 4 vCPUs (Intel Xeon).", "r²SCAN single point with electric field gradients on a coarser k-mesh as a check (12 atoms, 432 k-points): 16 s on 4 vCPUs (AMD EPYC).", "r²SCAN single point (12 atoms, 432 k-points): 37 s on 4 vCPUs (AMD EPYC).", "Together these used 15 vCPU-minutes."]}}